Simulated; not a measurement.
{"series": "Core levels of the products of the adsorption of AsH3 on metals with adsorbed O", "what_changes": "the metal, with its usual cover of O", "about": "These values are gathered from the members' own records, and the series may have further members that aren't given here. A pair of members is compared in the methods that have both. The methods disagree on it if two put it in opposite orders, each by more than any stated margin, and it's otherwise too close to tell if one is within that margin. Signs are counted likewise. A percentage is null where the mean size is within the margin. Agreement between methods doesn't show that they're right.", "quantities": [{"quantity": "As 3d5/2 binding energy from the Fermi level, in eV", "methods_and_checks": ["Plane-wave PAW DFT in VASP 6.6.1, as the difference of total energies with and without a core hole, corrected on a surface for the hole's periodic images. Each functional takes the same structure, which r²SCAN+rVV10 in our DFT code relaxed, mostly from a learned potential's proposal. Each element's binding energies are tied to one measured line, so the functionals' agreement on their size shows little, and it's their changes between members that test them. The runs have a frozen core, and on our test molecules r²SCAN's 2p shifts of Al, Si, P and S were on average 6 to 7% larger than all-electron PySCF's, by up to 0.6 eV, and some metals' were off by as large a share or more. A small shift whose initial- and final-state parts nearly cancel can be off by a larger one. A member with unlike atoms of an element gives the sort that its note names. Unless the quantity names an element, that atom can be of another element from one member to the next, as the one that binds comes first. Outside metals each face has its own zero, its vacuum level, so a change of binding energy between faces includes that of their potentials, and spectra wouldn't show it as it stands. Members can differ in their site and coverage, and their own records have the known errors."], "members": [{"member": "Mo(110), with half a layer of O in threefold hollows (2×1)", "note": "3d5/2 of As in AsH, bonded to H, and to 3 Mo of the surface; its sort is unchecked against measurements", "r²SCAN": 40.29, "RPBE": 40.45, "PBEsol": 40.48}, {"member": "Ru(0001), with a quarter layer of O in hcp hollows (2×2)", "note": "3d5/2 of As, bonded to 3 Ru of the surface; its sort is unchecked against measurements", "r²SCAN": 40.29, "RPBE": 40.45, "PBEsol": 40.48}], "agreement": {"margin": 0.1, "all methods": {"on_each_member's_sign": {"agree": 2, "disagree": 0}, "on_each_pair's_order": {"agree": 0, "disagree": 0, "too_close_to_tell": 1}}, "RPBE against r²SCAN": {"on_each_member's_sign": {"agree": 2, "disagree": 0}, "on_each_pair's_order": {"agree": 0, "disagree": 0, "too_close_to_tell": 1}, "mean_difference": 0.16, "mean_absolute_difference_as_percent_of_the_mean_size": 0.4, "mean_absolute_difference_in_changes_between_members_as_percent_of_their_mean_size": null}, "PBEsol against r²SCAN": {"on_each_member's_sign": {"agree": 2, "disagree": 0}, "on_each_pair's_order": {"agree": 0, "disagree": 0, "too_close_to_tell": 1}, "mean_difference": 0.19, "mean_absolute_difference_as_percent_of_the_mean_size": 0.5, "mean_absolute_difference_in_changes_between_members_as_percent_of_their_mean_size": null}}}, {"quantity": "shift from free AsH3's As bonded to 3 H, in eV", "methods_and_checks": ["Plane-wave PAW DFT in VASP 6.6.1, as the difference of total energies with and without a core hole, corrected on a surface for the hole's periodic images. Each functional takes the same structure, which r²SCAN+rVV10 in our DFT code relaxed, mostly from a learned potential's proposal. Each element's binding energies are tied to one measured line, so the functionals' agreement on their size shows little, and it's their changes between members that test them. The runs have a frozen core, and on our test molecules r²SCAN's 2p shifts of Al, Si, P and S were on average 6 to 7% larger than all-electron PySCF's, by up to 0.6 eV, and some metals' were off by as large a share or more. A small shift whose initial- and final-state parts nearly cancel can be off by a larger one. A member with unlike atoms of an element gives the sort that its note names. Unless the quantity names an element, that atom can be of another element from one member to the next, as the one that binds comes first. Outside metals each face has its own zero, its vacuum level, so a change of binding energy between faces includes that of their potentials, and spectra wouldn't show it as it stands. Members can differ in their site and coverage, and their own records have the known errors."], "members": [{"member": "Mo(110), with half a layer of O in threefold hollows (2×1)", "note": "3d5/2 of As in AsH, bonded to H, and to 3 Mo of the surface; counted from free AsH3's As bonded to 3 H; its sort is unchecked against measurements", "r²SCAN": -3.56, "RPBE": -3.57, "PBEsol": -3.27}, {"member": "Ru(0001), with a quarter layer of O in hcp hollows (2×2)", "note": "3d5/2 of As, bonded to 3 Ru of the surface; counted from free AsH3's As bonded to 3 H; its sort is unchecked against measurements", "r²SCAN": -3.45, "RPBE": -3.45, "PBEsol": -3.11}], "agreement": {"margin": 0.1, "all methods": {"on_each_member's_sign": {"agree": 2, "disagree": 0}, "on_each_pair's_order": {"agree": 1, "disagree": 0}}, "RPBE against r²SCAN": {"on_each_member's_sign": {"agree": 2, "disagree": 0}, "on_each_pair's_order": {"agree": 1, "disagree": 0}, "mean_difference": -0.005, "mean_absolute_difference_as_percent_of_the_mean_size": 0.1, "mean_absolute_difference_in_changes_between_members_as_percent_of_their_mean_size": 9.1}, "PBEsol against r²SCAN": {"on_each_member's_sign": {"agree": 2, "disagree": 0}, "on_each_pair's_order": {"agree": 1, "disagree": 0}, "mean_difference": 0.315, "mean_absolute_difference_as_percent_of_the_mean_size": 9.0, "mean_absolute_difference_in_changes_between_members_as_percent_of_their_mean_size": 45.5}}}, {"quantity": "shift from the substrate's own line, of a surface atom that the species has changed, in eV", "methods_and_checks": ["Plane-wave PAW DFT in VASP 6.6.1, as the difference of total energies with and without a core hole, corrected on a surface for the hole's periodic images. Each functional takes the same structure, which r²SCAN+rVV10 in our DFT code relaxed, mostly from a learned potential's proposal. Each element's binding energies are tied to one measured line, so the functionals' agreement on their size shows little, and it's their changes between members that test them. The runs have a frozen core, and on our test molecules r²SCAN's 2p shifts of Al, Si, P and S were on average 6 to 7% larger than all-electron PySCF's, by up to 0.6 eV, and some metals' were off by as large a share or more. A small shift whose initial- and final-state parts nearly cancel can be off by a larger one. A member with unlike atoms of an element gives the sort that its note names. Unless the quantity names an element, that atom can be of another element from one member to the next, as the one that binds comes first. Outside metals each face has its own zero, its vacuum level, so a change of binding energy between faces includes that of their potentials, and spectra wouldn't show it as it stands. Members can differ in their site and coverage, and their own records have the known errors."], "members": [{"member": "Mo(110), with half a layer of O in threefold hollows (2×1)", "note": "3d5/2 of surface Mo bonded to H, O and 10 Mo, and to As of the species; its sort is unchecked against measurements", "r²SCAN": 0.17, "RPBE": 0.13, "PBEsol": 0.12}, {"member": "Ru(0001), with a quarter layer of O in hcp hollows (2×2)", "note": "3d5/2 of surface Ru bonded to H and 9 Ru, and to As of the species; its sort is unchecked against measurements", "r²SCAN": -0.37, "RPBE": -0.36, "PBEsol": -0.37}], "agreement": {"margin": 0.1, "all methods": {"on_each_member's_sign": {"agree": 2, "disagree": 0}, "on_each_pair's_order": {"agree": 1, "disagree": 0}}, "RPBE against r²SCAN": {"on_each_member's_sign": {"agree": 2, "disagree": 0}, "on_each_pair's_order": {"agree": 1, "disagree": 0}, "mean_difference": -0.015, "mean_absolute_difference_as_percent_of_the_mean_size": 9.3, "mean_absolute_difference_in_changes_between_members_as_percent_of_their_mean_size": 9.3}, "PBEsol against r²SCAN": {"on_each_member's_sign": {"agree": 2, "disagree": 0}, "on_each_pair's_order": {"agree": 1, "disagree": 0}, "mean_difference": -0.025, "mean_absolute_difference_as_percent_of_the_mean_size": 9.3, "mean_absolute_difference_in_changes_between_members_as_percent_of_their_mean_size": 9.3}}}]}